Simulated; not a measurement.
{"material": "amorphous SiO₂/largely crystalline HfO₂ with an oxide layer of 75% Mo and 25% Ta", "family": "dipole layers between amorphous silica and largely crystalline hafnia", "design": {"dopant": "Ta", "codopant": "Mo", "share": 75}, "added_cations_1e14_per_cm2": {"Mo": 5.44, "Ta": 1.81}, "method": "Learned potentials made this structure. NEP89 quenched the two films, and PET-MAD relaxed them, and then, with every mass set to 25 u, melted the middle of the stack at 5000 K, held it at 3200 K for 4.5 ps, cooled it to 1400 K in 9 ps and then to 100 K, and relaxed it. r²SCAN at 500 eV (PAW, Γ point, dipole correction) then relaxed it for up to 12 steps, towards 0.12 eV/Å. Atoms tagged 0 stayed where the potentials put them, and those tagged 2 moved as one body. The undoped stacks' and crystalline oxides' values were calculated beforehand in the DFT code, with the same PAW files. A threshold shift is the vacuum step of a blank, which is the same stack with a layer of HfO₂, less this stack's.", "check_against_measurements": "This method missed its check: for six elements, differences between mean shifts were 0.32 V off, where 0.25 was allowed and predicting no change gives 0.44. That supports a large change's direction, and not its size. The other quantities are unchecked. No measured shift was compared for Mo.", "limits": "There is no silicon channel, gate metal or fixed charge, and the layer was put at the interface by hand. The potentials have no explicit long-range electrostatics. PET-MAD's energies favour large dipoles more than r²SCAN's do, so it probably exaggerates differences between layers. The slab's free faces can set its gap. The melt's height is fixed by an assumed volume for each oxide, which the added thickness mostly repeats.", "note": "This is one small glass. Its step scatters from glass to glass by 0.6 to 1.2 V, depending on the layer, so only the mean of many is a prediction. A state's shares are as the DFT code divides it among the atoms, and another division would give other shares.", "zero_of_the_shifts": "The blank only adds HfO₂ to HfO₂, which should shift nothing, yet its vacuum step lies 0.26 ± 0.05 V from that of the stack with no layer, for an unknown cause. So the zero of these shifts is unsure by about that much, and those from the blank were mostly more negative than the measured ones.", "threshold_shift_of_all_cells_V": {"mean": -0.42, "standard_error": 0.08, "cells": 127, "mean_from_the_stack_with_no_layer": -0.156}, "left_out_of_the_mean_because": "the gap was under 0.2 eV", "r2SCAN": {"vacuum_step_hafnia_less_silica_eV": -3.361, "slab_gap_eV": 0.039, "highest_filled_state_shares": {"Si": 0.04, "O": 0.96, "Hf": 0.0, "Mo": 0.0, "Ta": 0.0}, "lowest_empty_state_shares": {"Si": 0.0, "O": 0.36, "Hf": 0.02, "Mo": 0.62, "Ta": 0.01}, "threshold_shift_V": 1.969, "largest_force_left_eV_per_angstrom": 0.086, "dopants": {"Mo": {"effective_coordination_number": 4.15, "oxygen_bond_angstrom": 1.812, "share_of_its_oxygens_on_Si": 0.0, "share_of_its_oxygens_on_Hf": 0.65}, "Ta": {"effective_coordination_number": 5.42, "oxygen_bond_angstrom": 1.958, "share_of_its_oxygens_on_Si": 0.08, "share_of_its_oxygens_on_Hf": 0.83}}, "Si_O_Si_bridges": 48, "oxygens_on_one_Si": 1, "O_O_bonds": 0}, "structure_from_the_learned_potentials": {"cell_angstrom": [10.5, 10.5, 31.0], "elements": "Si O O O O O O O O O Si Si O Si O O O O O Si O O Si Si Si O O Si O O O O O Si Si Si Si O O O Si O Si O O Si O Si O O O O O O O Si Si O O Si O Si Si O O Si O O O O O Si Hf Hf O Hf Hf O O O Hf O Hf O O O O O O O O O O O Hf Hf O O O O O O O O O O O Hf O O O Hf O Hf Hf O Hf O O Hf O Hf Hf O O Hf O O Hf O O Hf Hf O Hf O O O Hf O Hf O O Hf O O O Mo O Mo O O Ta O O Mo O O O O O Mo O O O O Ta Mo O O O O O Mo O", "tags": "0100100000001111101000011001101000111101010101101010101100100110000111101112121222122222222111221122211212211212121112121222111221112121111212211111111111111111111111111111111", "positions_angstrom": [[1.001, 0.464, 6.476], [0.841, 9.464, 10.237], [0.733, 9.462, 5.849], [10.414, 1.648, 6.134], [2.747, 9.648, 12.246], [9.079, 9.995, 8.813], [3.467, 5.588, 7.688], [7.79, 6.24, 5.488], [2.524, 7.428, 5.863], [0.857, 7.606, 7.801], [3.625, 1.691, 6.939], [9.263, 5.832, 6.07], [9.196, 2.416, 12.321], [4.28, 9.932, 11.906], [7.913, 4.438, 12.897], [6.351, 2.419, 19.594], [7.105, 6.838, 12.038], [1.061, 4.887, 8.037], [0.381, 0.243, 12.448], [0.24, 6.236, 8.43], [2.949, 3.075, 7.426], [9.174, 3.035, 8.167], [0.988, 7.881, 6.198], [8.138, 5.99, 12.927], [2.322, 3.9, 11.46], [4.939, 6.402, 5.54], [7.831, 2.153, 6.11], [0.008, 1.704, 11.745], [0.195, 6.417, 10.043], [4.55, 7.909, 7.62], [4.839, 2.047, 10.211], [6.599, 3.22, 8.167], [0.977, 0.293, 8.082], [2.572, 4.368, 8.3], [7.854, 3.256, 11.671], [0.026, 0.026, 9.332], [0.5, 6.458, 11.651], [7.411, 9.053, 10.674], [10.41, 6.859, 5.478], [5.291, 8.695, 12.303], [3.802, 6.824, 6.655], [7.76, 2.22, 10.292], [9.294, 2.764, 6.544], [8.044, 4.504, 10.336], [5.089, 1.95, 6.272], [6.329, 7.97, 11.243], [2.678, 4.082, 9.877], [7.906, 3.385, 9.144], [1.283, 2.724, 11.839], [3.947, 0.714, 8.173], [4.633, 0.882, 12.542], [9.305, 6.053, 7.695], [10.381, 1.384, 10.163], [6.349, 5.993, 7.65], [1.665, 5.33, 11.955], [4.908, 2.335, 11.817], [7.565, 9.588, 9.144], [6.233, 4.165, 5.713], [0.934, 7.917, 12.209], [6.339, 5.727, 6.043], [6.504, 0.295, 8.918], [4.998, 0.669, 9.38], [1.205, 9.462, 11.817], [2.498, 0.951, 6.028], [7.126, 8.416, 8.124], [6.422, 2.822, 6.58], [9.533, 4.225, 5.818], [9.676, 6.238, 12.534], [5.621, 7.265, 9.951], [3.74, 3.456, 12.154], [4.461, 9.958, 10.3], [5.906, 7.376, 8.355], [0.053, 0.276, 20.247], [8.252, 7.823, 18.411], [7.233, 6.411, 17.35], [8.778, 6.941, 25.093], [8.835, 7.986, 21.473], [1.774, 8.195, 23.509], [3.482, 9.246, 21.942], [1.777, 0.22, 23.704], [3.527, 9.607, 23.993], [5.276, 8.195, 23.511], [5.38, 5.417, 21.344], [0.03, 5.791, 25.517], [3.527, 2.984, 25.464], [8.777, 5.468, 23.707], [0.027, 8.231, 25.466], [5.275, 2.944, 23.508], [7.023, 2.983, 25.463], [7.026, 8.233, 25.468], [3.528, 0.544, 25.517], [9.054, 6.717, 19.814], [3.364, 1.411, 21.914], [5.456, 8.615, 16.473], [3.527, 4.356, 23.993], [0.027, 9.606, 23.995], [1.41, 6.842, 19.586], [8.802, 1.389, 19.848], [0.028, 2.982, 25.462], [7.026, 0.544, 25.522], [1.777, 2.946, 23.508], [3.88, 8.378, 19.34], [10.283, 9.431, 21.883], [3.528, 5.793, 25.52], [2.107, 5.016, 15.322], [8.776, 8.195, 23.511], [5.279, 0.22, 23.703], [4.944, 9.605, 18.139], [8.847, 9.373, 19.82], [5.276, 5.47, 23.704], [7.154, 9.389, 21.757], [7.026, 9.606, 23.997], [9.337, 4.204, 19.777], [1.778, 6.94, 25.091], [5.109, 2.108, 21.473], [0.241, 9.778, 15.322], [1.754, 8.452, 18.329], [8.776, 0.219, 23.708], [1.498, 9.332, 20.083], [5.278, 1.691, 25.091], [7.14, 1.437, 21.7], [8.777, 1.691, 25.093], [5.276, 6.941, 25.093], [7.025, 5.794, 25.517], [3.938, 2.566, 19.641], [2.802, 1.64, 18.044], [2.893, 10.132, 17.701], [0.028, 0.543, 25.518], [1.778, 1.692, 25.091], [6.65, 6.927, 21.431], [1.629, 4.382, 20.153], [2.07, 7.86, 21.399], [7.025, 4.357, 23.992], [3.822, 3.53, 17.4], [0.028, 4.356, 23.992], [6.952, 0.092, 18.108], [6.924, 4.101, 21.827], [0.152, 6.762, 21.684], [8.735, 2.884, 21.347], [1.78, 5.47, 23.701], [1.985, 2.679, 21.381], [3.523, 8.234, 25.463], [8.776, 2.945, 23.509], [5.181, 8.481, 21.118], [8.137, 8.695, 16.426], [10.232, 8.212, 17.669], [8.595, 0.923, 16.355], [0.804, 4.121, 16.402], [6.556, 3.149, 17.017], [3.289, 6.439, 15.448], [1.409, 2.451, 16.808], [1.602, 1.55, 19.646], [7.261, 0.186, 20.166], [2.744, 7.248, 16.918], [0.193, 0.084, 17.992], [0.145, 5.356, 20.295], [10.347, 4.286, 21.912], [5.299, 0.102, 20.316], [5.4, 4.982, 19.306], [4.881, 1.191, 17.529], [0.443, 5.052, 17.816], [9.717, 9.901, 16.63], [0.077, 1.776, 21.622], [7.766, 6.63, 14.441], [6.497, 8.562, 19.303], [3.876, 6.783, 21.409], [6.699, 7.284, 15.84], [5.265, 3.414, 18.462], [2.969, 7.469, 14.187], [3.849, 4.01, 21.826], [6.342, 2.825, 12.268], [5.1, 6.149, 15.445], [9.881, 3.958, 15.531], [6.775, 1.349, 16.654], [6.161, 0.902, 15.173]]}, "structure_after_r2SCAN": {"cell_angstrom": [10.5, 10.5, 31.0], "elements": "Si O O O O O O O O O Si Si O Si O O O O O Si O O Si Si Si O O Si O O O O O Si Si Si Si O O O Si O Si O O Si O Si O O O O O O O Si Si O O Si O Si Si O O Si O O O O O Si Hf Hf O Hf Hf O O O Hf O Hf O O O O O O O O O O O Hf Hf O O O O O O O O O O O Hf O O O Hf O Hf Hf O Hf O O Hf O Hf Hf O O Hf O O Hf O O Hf Hf O Hf O O O Hf O Hf O O Hf O O O Mo O Mo O O Ta O O Mo O O O O O Mo O O O O Ta Mo O O O O O Mo O", "tags": "0100100000001111101000011001101000111101010101101010101100100110000111101112121222122222222111221122211212211212121112121222111221112121111212211111111111111111111111111111111", "positions_angstrom": [[1.001, 0.464, 6.476], [0.826, 9.434, 10.252], [0.733, 9.462, 5.849], [10.414, 1.648, 6.134], [2.749, 9.434, 12.23], [9.079, 9.995, 8.813], [3.467, 5.588, 7.688], [7.79, 6.24, 5.488], [2.524, 7.428, 5.863], [0.857, 7.606, 7.801], [3.625, 1.691, 6.939], [9.263, 5.832, 6.07], [9.222, 2.395, 12.313], [4.263, 9.822, 11.878], [7.773, 4.361, 12.878], [7.167, 1.43, 19.859], [7.259, 6.89, 12.103], [1.061, 4.887, 8.037], [0.464, 0.247, 12.473], [0.24, 6.236, 8.43], [2.949, 3.075, 7.426], [9.174, 3.035, 8.167], [0.988, 7.881, 6.198], [8.263, 5.847, 12.786], [2.396, 3.894, 11.449], [4.939, 6.402, 5.54], [7.831, 2.153, 6.11], [0.06, 1.703, 11.748], [0.26, 6.428, 10.032], [4.55, 7.909, 7.62], [4.833, 1.987, 10.23], [6.599, 3.22, 8.167], [0.977, 0.293, 8.082], [2.572, 4.368, 8.3], [7.838, 3.154, 11.667], [0.032, 0.005, 9.328], [0.591, 6.404, 11.615], [7.43, 9.061, 10.679], [10.41, 6.859, 5.478], [5.318, 8.637, 12.282], [3.802, 6.824, 6.655], [7.791, 2.168, 10.263], [9.294, 2.764, 6.544], [8.015, 4.455, 10.377], [5.089, 1.95, 6.272], [6.397, 7.942, 11.253], [2.731, 4.048, 9.871], [7.906, 3.385, 9.144], [1.306, 2.76, 11.843], [3.947, 0.714, 8.173], [4.53, 0.786, 12.544], [9.305, 6.053, 7.695], [10.419, 1.36, 10.181], [6.349, 5.993, 7.65], [1.829, 5.366, 11.924], [4.898, 2.226, 11.829], [7.565, 9.588, 9.144], [6.233, 4.165, 5.713], [0.779, 7.888, 12.262], [6.339, 5.727, 6.043], [6.504, 0.295, 8.918], [4.989, 0.627, 9.37], [1.186, 9.405, 11.826], [2.498, 0.951, 6.028], [7.126, 8.416, 8.124], [6.422, 2.822, 6.58], [9.533, 4.225, 5.818], [9.799, 5.865, 12.383], [5.7, 7.214, 9.97], [3.79, 3.406, 12.184], [4.447, 9.906, 10.28], [5.906, 7.376, 8.355], [1.023, -0.949, 20.42], [9.326, 6.683, 18.508], [8.273, 5.407, 17.387], [9.756, 5.612, 25.276], [9.744, 6.708, 21.63], [2.752, 6.866, 23.691], [4.458, 7.99, 22.101], [2.755, -1.108, 23.886], [4.505, 8.278, 24.175], [6.255, 6.866, 23.693], [6.325, 4.175, 21.544], [1.008, 4.462, 25.699], [4.505, 1.655, 25.646], [9.755, 4.14, 23.889], [1.005, 6.902, 25.648], [6.253, 1.616, 23.69], [8.001, 1.654, 25.645], [8.004, 6.904, 25.651], [4.506, -0.785, 25.7], [10.078, 5.548, 19.942], [4.232, 0.184, 22.041], [6.371, 7.777, 16.652], [4.505, 3.027, 24.175], [1.005, 8.277, 24.177], [2.425, 5.722, 19.783], [9.737, 0.194, 20.057], [1.006, 1.654, 25.644], [8.004, -0.785, 25.704], [2.755, 1.617, 23.69], [4.892, 7.17, 19.412], [11.393, 7.993, 22.038], [4.506, 4.464, 25.702], [3.03, 3.9, 15.511], [9.754, 6.866, 23.693], [6.257, -1.109, 23.885], [5.889, 8.623, 18.393], [9.836, 8.179, 20.058], [6.254, 4.141, 23.886], [8.121, 8.121, 21.951], [8.004, 8.277, 24.179], [10.25, 3.018, 20.05], [2.756, 5.612, 25.273], [5.989, 0.841, 21.628], [1.149, 8.9, 15.507], [2.831, 7.237, 18.487], [9.754, -1.11, 23.89], [2.54, 8.229, 20.2], [6.256, 0.362, 25.273], [8.05, 0.191, 21.86], [9.755, 0.362, 25.275], [6.254, 5.612, 25.275], [8.003, 4.465, 25.699], [4.811, 1.373, 19.814], [3.668, 0.57, 18.233], [3.854, 9.066, 17.969], [1.006, -0.785, 25.7], [2.756, 0.364, 25.273], [7.623, 5.689, 21.537], [2.617, 3.223, 20.278], [2.943, 6.737, 21.569], [8.004, 3.028, 24.175], [4.62, 2.461, 17.668], [1.006, 3.028, 24.174], [7.886, -0.881, 18.359], [7.94, 2.89, 22.046], [1.086, 5.371, 21.877], [9.684, 1.631, 21.551], [2.758, 4.142, 23.883], [2.848, 1.503, 21.551], [4.501, 6.905, 25.645], [9.754, 1.616, 23.691], [6.134, 7.21, 21.223], [9.099, 7.769, 16.698], [11.28, 7.214, 17.848], [9.462, -0.021, 16.56], [1.707, 3.036, 16.586], [7.424, 2.175, 17.25], [4.136, 5.384, 15.395], [2.248, 1.361, 16.984], [2.442, 0.465, 19.808], [8.241, -1.054, 20.338], [3.531, 6.42, 16.695], [1.017, -0.858, 18.202], [1.115, 4.139, 20.452], [11.474, 2.878, 22.075], [6.241, -1.108, 20.484], [6.228, 3.932, 19.491], [5.814, 0.171, 17.703], [1.344, 3.935, 18.035], [10.622, 8.962, 16.82], [1.01, 0.41, 21.87], [8.247, 6.406, 14.381], [7.535, 7.474, 19.446], [4.852, 5.567, 21.548], [7.482, 6.411, 16.03], [6.121, 2.36, 18.662], [3.88, 6.193, 13.97], [4.815, 2.762, 22.022], [6.371, 2.596, 12.28], [5.936, 5.222, 15.675], [10.781, 2.934, 15.715], [7.657, 0.374, 16.851], [7.093, -0.017, 15.339]]}, "run_times": ["melt and quench of 2 cells with the learned potential PET-MAD, 64 runs (175 atoms): 2,414 to 6,155 s each on 4 vCPUs (AMD EPYC, Intel Xeon).", "r²SCAN relaxation, 128 runs (175 atoms): 132 to 1,248 s each on 16 vCPUs (AMD EPYC, Intel Xeon).", "HSE06 single point, 4 runs (175 atoms): 655 to 1,782 s each on 16 vCPUs (AMD EPYC, Intel Xeon)."]}